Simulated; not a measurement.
{"formula": "Li2AlVO4", "space_group": "P-1", "property": "Bader charges", "method": {"name": "r²SCAN+U (U = 1 eV on V), with Bader's analysis of the density", "program": "our DFT code", "known_error": "In our tests on over 100 crystals, our DFT code's and VASP's mean charges of an element differed by 0.01 e in the median, and by about 0.3 e at most, in perchlorates, where our DFT code's match a calculation with all the electrons."}, "notes": ["Sites are numbered by element in the order of the structure's list, and are given only where an element's atoms differ by 0.05 e or more.", "A Bader charge is not an oxidation state: in a salt it's usually smaller, and in an alloy it also counts how the atoms share the space.", "Our own script averages the atoms' charges, and gives any maximum of the density on a bond between two like atoms of a non-metal or metalloid to those atoms.", "The remaining notes are on the crystal's structure and ground state.", "In our tests on oxides, the gap in r²SCAN with a U missed measured ones by 0.5 eV on average, and was about as often too wide as too narrow.", "r²SCAN+U can choose the wrong magnetic order, or give one to a crystal that really has none."], "values": {"mean_charges_e": {"Li": 0.9, "Al": 2.58, "V": 1.89, "O": -1.57}, "charges_of_unlike_sites_e": {"O1": -1.62, "O2": -1.63, "O3": -1.64, "O4": -1.5, "O5": -1.5, "O6": -1.52}, "mean_basin_volumes_Å3": {"Li": 2.9, "Al": 3.2, "V": 7.6, "O": 12.9}}, "structure": {"cell": {"a": 5.025, "b": 5.803, "c": 7.549, "alpha": 79.53, "beta": 71.53, "gamma": 89.58}, "sites": [["Li", "2i", 0.4964, 0.2367, 0.007], ["Li", "2i", 0.4988, 0.5984, 0.6663], ["Li", "2i", 0.5012, 0.0805, 0.6679], ["Al", "1a", 0, 0, 0], ["Al", "2i", 0.0035, 0.8405, 0.6672], ["V", "1c", 0, 0.5, 0], ["V", "2i", 0.0012, 0.6633, 0.3354], ["O", "2i", 0.215, 0.1155, 0.5028], ["O", "2i", 0.2178, 0.9633, 0.1689], ["O", "2i", 0.2207, 0.8051, 0.8358], ["O", "2i", 0.2216, 0.2794, 0.8447], ["O", "2i", 0.222, 0.4392, 0.1803], ["O", "2i", 0.2295, 0.636, 0.5116]], "relaxed_in": "r²SCAN+U (U = 1 eV on V)", "starting_structure": "a calculated one from the Materials Project"}, "ground_state": {"method": "r²SCAN+U", "program": "our DFT code", "energy_above_hull_meV_per_atom": 19, "magnetic_order": "antiferromagnetic"}, "run_times": {"this_property": ["Our DFT code, r²SCAN+U single point with Bader charges (48 atoms, 120 k-points, spin-polarised): 2.6 min on 16 vCPUs (Intel Xeon)."]}}